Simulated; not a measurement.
{"formula": "Ba2YGaS5", "space_group": "Cmc2_1", "property": "piezoelectric response", "method": {"name": "r²SCAN+rVV10, from the Berry phases and stresses of strained cells, the Born charges and the vibrations at Γ, at 0 K, with the response to a field in r²SCAN", "program": "dft", "known_error": "In our tests of r²SCAN on three crystals like wurtzite, d₃₃ was 2 to 20% from the measured one, and a soft crystal's coefficients, or those whose electrons' and atoms' parts largely cancel, can be much further off."}, "notes": ["The coefficients are the independent ones of one domain, in Voigt's notation, with x along a and y in the plane of a and b. e is for a held strain, and d for a free crystal. Both change sign in the inverted crystal.", "The remaining notes are on the crystal's structure and ground state.", "The gap in r²SCAN+rVV10 is typically 20 to 30% too narrow, by our tests."], "caution": "Some of these results are doubtful; see the notes after them.", "structure": {"cell": {"a": 4.029, "b": 18.018, "c": 12.892}, "sites": [["Ba", "4a", 0, 0.1187, 0], ["Ba", "4a", 0, 0.1297, 0.3578], ["Y", "4a", 0, 0.2034, 0.6577], ["Ga", "4a", 0, 0.4435, 0.2584], ["S", "4a", 0, 0.0424, 0.6608], ["S", "4a", 0, 0.2967, 0.0191], ["S", "4a", 0, 0.3185, 0.3067], ["S", "4a", 0, 0.3482, 0.6766], ["S", "4a", 0, 0.4978, 0.9095]], "relaxed_in": "r²SCAN+rVV10", "starting_structure": "a calculated one from the Alexandria database"}, "values": {"largest_longitudinal_e_C_per_m2": 0.13, "largest_longitudinal_d_pC_per_N": 6.9, "largest_shear_d_pC_per_N": 12.7, "size_of_hydrostatic_d_pC_per_N": 1.9, "largest_longitudinal_g_mV_m_per_N": 65.5, "largest_thickness_coupling_k2_percent": 0.2, "largest_shear_thickness_coupling_k2_percent": null, "largest_clamped_film_e31f_C_per_m2": 0.36, "largest_harvesting_figure_GPa": 1.3, "e_C_per_m2": {"e15": 0.05, "e24": 0.04, "e31": 0.01, "e32": 0.29, "e33": -0.12}, "d_pC_per_N": {"d15": 1.3, "d24": 2.4, "d31": -0.2, "d32": 9.0, "d33": -6.9}, "elastic_constants_GPa": {"C11": 104, "C12": 29.3, "C13": 33.9, "C22": 62.0, "C23": 37.1, "C33": 64.9, "C44": 18.3, "C55": 39.9, "C66": 31.1}}, "ground_state": {"method": "r²SCAN+rVV10", "program": "dft", "energy_above_hull_meV_per_atom": 21, "magnetic_order": "none"}, "notes_on_the_results": {"notes": ["The longitudinal e is largest in size along (x, y, z) = (0.00, 0.86, 0.50), at +0.13 C/m². Of that, −0.16 comes from the electrons with the atoms held, and +0.29 from the atoms' shifts.", "A plate's most nearly longitudinal thickness vibration has a coupling k² of up to 0.2%, with the plate's normal along (x, y, z) = (0.00, 0.87, 0.48). Along it, the static permittivity with the cell held is 11.3, and the stiffness against stretching is 66 GPa. A shear thickness vibration's k² is too unsure to count as a result, since a small error in the forces would change it by more than a quarter.", "In a film that its substrate holds in the plane, the transverse coefficient e₃₁,f, which is the charge on its faces for a stretch in the plane, is up to 0.36 C/m² in size, with the film's normal along c. With that normal, e₃₁,f is +0.36 C/m² for a stretch along (x, y, z) = (0.00, 1.00, 0.00), against +0.07 for one across that. Of the +0.36, −0.06 comes from the electrons with the atoms held, and +0.42 from the atoms' shifts, to which the vibration at 261 cm⁻¹ (78% S and 22% Y, by kinetic energy) gives +0.28. The harvesting figure e₃₁,f²/ε is up to 1.3 GPa, with the normal along c, where the film's relative permittivity is 11.5.", "In size, the largest longitudinal d is 6.9 pC/N, along c. The largest voltage coefficient g of a plate with electrodes on its faces, which is d over the free crystal's permittivity, both along its normal, is 65.5 mV m/N, along c. The largest shear coefficient of any cut is 12.7 pC/N in size, with the field along (x, y, z) = (0.00, 0.56, 0.83), and the shear in a plane that contains the field. The hydrostatic coefficient, which is the polarisation that an equal pressure on all sides gives, is 1.9 pC/N in size. For a field along the polar axis, in whichever sense gives the larger result, the least of the three principal strain coefficients is −6.9 pC/N.", "Those oversensitive figures came out as follows: the shear k² 2.0%.", "The remaining notes are on the crystal's structure and ground state.", "The crystal lies 21 meV per atom above another structure of this formula, one built by analogy with a form of Ba₂YGaSe₅, in space group P-1."]}, "run_times": {"this_property": ["r²SCAN+rVV10 finite-difference Γ-point phonons with their ground state (18 atoms, 40 k-points): 2.1 min on 16 vCPUs (AMD EPYC).", "r²SCAN DFPT permittivity and Born charges with their ground state (18 atoms, 40 k-points, further k-points of its own for the field's response): 50 s on 16 vCPUs (Intel Xeon).", "r²SCAN+rVV10 single point with Berry-phase polarisation, 7 runs (18 atoms, 72 k-points): 7 to 23 s each on 16 vCPUs, summing to 99 s.", "Together these used 74 vCPU-minutes."]}}